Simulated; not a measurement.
{"formula": "C18H14N2O", "space_group": "C2/c", "property": "band gap", "method": {"name": "HSE06, without phonons or spin–orbit coupling, but for the values that name the coupling", "program": "dft", "known_error": ""}, "notes": ["HSE06's band edges were sought on its k-mesh, at points where the ground state's bands lie at or near their edges, and where its own levels pointed to a narrower gap. So a place that symmetry doesn't fix is usually taken from those bands, and is only rough.", "Coordinates of k are in the reciprocal axes of the conventional cell."], "structure": {"cell": {"a": 31.42, "b": 5.924, "c": 7.105, "beta": 95.27}, "sites": [["C", "8f", 0.0198, 0.1071, 0.3047], ["C", "8f", 0.0308, 0.3306, 0.3338], ["C", "8f", 0.0693, 0.4193, 0.4261], ["C", "8f", 0.1205, 0.316, 0.015], ["C", "8f", 0.1269, 0.1134, 0.1154], ["C", "8f", 0.1561, 0.4515, 0.9877], ["C", "8f", 0.1677, 0.0484, 0.1869], ["C", "8f", 0.1967, 0.3853, 0.0593], ["C", "8f", 0.2028, 0.1838, 0.159], ["H", "8f", 0.0383, 0.0387, 0.8551], ["H", "8f", 0.0909, 0.2884, 0.4875], ["H", "8f", 0.0994, 0.0113, 0.14], ["H", "8f", 0.152, 0.3953, 0.4049], ["H", "8f", 0.1721, 0.1085, 0.7646], ["H", "8f", 0.2238, 0.4907, 0.0338], ["H", "8f", 0.2347, 0.1322, 0.2133], ["O", "4e", 0, 0.4687, 0.25], ["N", "8f", 0.0793, 0.3701, 0.937]], "relaxed_in": "r²SCAN+rVV10", "starting_structure": "a measured one from the Crystallography Open Database"}, "values": {"band_gap_eV": 2.63, "gap_type": "indirect, but nearly direct", "valence_top_at": "near k = (0, 0.19, 0)", "conduction_bottom_at": "zone-boundary point k = (0.5, 0.5, 0)", "least_direct_gap_eV": 2.65, "least_direct_gap_at": "near k = (0, 0.4, 0)", "band_gap_with_spin_orbit_eV": 2.63}, "ground_state": {"method": "r²SCAN+rVV10", "program": "dft", "energy_above_hull_meV_per_atom": 234, "band_gap_eV": 2.02, "magnetic_order": "none"}, "notes_on_the_results": {"notes": ["Spin–orbit coupling doesn't change the gap in r²SCAN on this structure, and so is taken not to change HSE06's.", "The remaining notes are on the crystal's structure and ground state.", "Its volume ends 7% smaller than in the measured structure from which it began. The calculation leaves out thermal and zero-point expansion."]}, "run_times": {"this_property": ["HSE06 single point with band energies (70 atoms, 25 k-points, bands at 7 k-points): 31 s on 32 vCPUs (AMD EPYC).", "r²SCAN single point, 2 runs (70 atoms): 9 s (25 k-points) and 13 s (60 k-points) on 16 vCPUs (AMD EPYC).", "r²SCAN single point with band energies, 2 runs (70 atoms, 25 k-points): 14 s (bands at 28 k-points) and 16 s (bands at 37 k-points) on 16 vCPUs (AMD EPYC).", "r²SCAN+SOC single point with band energies (70 atoms, 25 k-points, with a search for the band edges over many further k-points): 30 s on 16 vCPUs (AMD EPYC).", "Together these used 38 vCPU-minutes.", "Of these, the runs added for a study of the band edges with spin–orbit coupling (methods run: r²SCAN, r²SCAN+SOC) used 22 vCPU-minutes.", "A calculation may also rest on runs that weren't added for it."]}}